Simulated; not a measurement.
{"formula": "La2O3", "space_group": "Ia-3", "property": "relaxed structure and ground state", "method": {"name": "SCAN", "program": "VASP 6.6.1", "in_general": "The crystal is relaxed with density functional theory in VASP, a plane-wave PAW code, using SCAN, a meta-GGA functional, with spin. DFT starts from a learned potential's guess (PET-MAD or PET-OMat) where that lies near the starting structure, and from the starting structure too where the guess goes far. A few collinear magnetic orders are tried wherever a moment survives, and the relaxation keeps the starting symmetry unless such an order lowers it. All this is at 0 K, for perfectly ordered crystals, without zero-point energy, spin–orbit coupling, a Hubbard U or long-range dispersion forces. VASP gives the energies, forces and stresses, and our own optimiser moves the atoms and the cell, with the stress corrected for the finite cutoff."}, "values": {"volume_Å3_per_atom": 18.23, "density_g_per_cm3": 5.93, "formation_energy_eV_per_atom": -3.728, "band_gap_eV": 3.82, "least_direct_gap_eV": 4.0, "magnetic_order": "none"}, "structure": {"cell": {"a": 11.341}, "sites": [["La", "8a", 0, 0, 0], ["La", "24d", 0.2782, 0, 0.25], ["O", "48e", 0.102, 0.1398, 0.6281]], "relaxed_in": "SCAN", "starting_structure": "a calculated one from the Materials Project", "before_relaxation": {"space_group": "Ia-3", "cell": {"a": 11.36}, "sites": [["La", "8a", 0, 0, 0], ["La", "24d", 0.2785, 0, 0.25], ["O", "48e", 0.1021, 0.1395, 0.6283]]}}, "measured": ["Measured at an unlisted temperature: a = 11.420 Å (Bommer, Zeitschrift für anorganische und allgemeine Chemie 241, 273, 1939; COD 1537842). Cells that old were often given in kX units, and so may be 0.2% too short. The relaxed volume is 2.1% smaller. Only the cell is compared, since that entry's coordinates are uncertain."], "notes_on_the_results": {"notes": ["Relaxed La₂O₃: space group Ia-3, 40 atoms in the primitive cell, 18.23 Å³ per atom, 5.93 g/cm³", "Neighbours: La1 has 6 O at 2.44 Å [LaO₆ octahedron, angles 78 to 102°]. La2 has 6 O (4 at 2.41 and 2 at 2.50 Å). O has 4 La (2 at 2.41, 1 at 2.44 and 1 at 2.50 Å). The shortest La–La distance is 3.79 Å.", "Formation energy: −3.728 eV per atom, from double hcp La (space group P6_3/mmc) and O₂ molecules.", "Magnetism: no moments survive from a start with parallel spins.", "Band gap (SCAN): 3.82 eV, indirect, from H to Γ. The least direct gap is 4.00 eV, at Γ."]}, "run_times": {"this_calculation": ["The learned potential PET-MAD, first guess at the structure, which DFT may not use (40 atoms): 15 s on 4 vCPUs (AMD EPYC).", "VASP, SCAN single point (40 atoms, 2×2×2 k-mesh, spin-polarised, light settings): 78 min on 4 vCPUs (AMD EPYC).", "VASP, SCAN single point (40 atoms, 3×3×3 k-mesh): 17 min on 16 vCPUs (AMD EPYC).", "The learned potential PET-OMat, finite-difference Hessian to precondition DFT's relaxation (40 atoms): 10 s on 4 vCPUs (Intel Xeon).", "VASP, SCAN relaxation (40 atoms, 2×2×2 k-mesh, 3 steps): 19 min on 16 vCPUs (AMD EPYC).", "VASP, SCAN single point with band energies (40 atoms, 3×3×3 k-mesh, bands at 40 k-points): 42 min on 16 vCPUs (AMD EPYC).", "Together these used 26 vCPU-hours."]}}